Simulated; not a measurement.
{"formula": "C12H16S2", "space_group": "Pc", "property": "spin–orbit splittings at the band edges", "method": {"name": "r²SCAN with spin–orbit coupling", "program": "dft", "known_error": "In our tests on 11 semiconductors with no atom heavier than tellurium, r²SCAN's split-off energies were typically 5% under the measured ones (in Carrier and Wei, arXiv:cond-mat/0403409), while its gaps are usually too narrow, and its spin splittings have had only one test against measurement (Sakano et al., arXiv:1205.3005)."}, "notes": ["The bands, and so the gap, were made self-consistent with spin–orbit coupling, with no atom moved.", "Coordinates of k are in the reciprocal axes of the conventional cell.", "The remaining notes are on the crystal's structure and ground state.", "In a crystal of molecules, the gap in r²SCAN+rVV10 was typically 35 to 45% narrower than by G₀W₀ in our tests."], "structure": {"cell": {"a": 4.368, "b": 13.383, "c": 9.563, "beta": 95.13}, "sites": [["C", "2a", 0, 0.0123, 0], ["C", "2a", 0.0335, 0.152, 0.1827], ["C", "2a", 0.078, 0.2976, 0.356], ["C", "2a", 0.2073, 0.0735, 0.1063], ["C", "2a", 0.2472, 0.2168, 0.2787], ["C", "2a", 0.3527, 0.2884, 0.7721], ["C", "2a", 0.3968, 0.4301, 0.941], ["C", "2a", 0.5724, 0.35, 0.8693], ["C", "2a", 0.7182, 0.1249, 0.7977], ["C", "2a", 0.7949, 0.4269, 0.176], ["C", "2a", 0.8475, 0.0722, 0.888], ["C", "2a", 0.9202, 0.3693, 0.261], ["H", "2a", 0.1384, 0.0452, 0.4538], ["H", "2a", 0.2437, 0.3384, 0.4279], ["H", "2a", 0.1845, 0.2484, 0.8287], ["H", "2a", 0.2298, 0.3352, 0.6918], ["H", "2a", 0.2203, 0.3986, 1.002], ["H", "2a", 0.2869, 0.4826, 0.8645], ["H", "2a", 0.3224, 0.0215, 0.1822], ["H", "2a", 0.3776, 0.1703, 0.3573], ["H", "2a", 0.386, 0.1095, 0.0507], ["H", "2a", 0.4155, 0.2533, 0.2175], ["H", "2a", 0.6913, 0.3012, 0.9483], ["H", "2a", 0.7464, 0.3847, 0.8101], ["H", "2a", 0.8277, 0.0277, 0.5553], ["H", "2a", 0.8633, 0.1155, 0.2431], ["H", "2a", 0.9037, 0.1999, 0.1056], ["H", "2a", 0.9153, 0.2629, 0.4225], ["S", "2a", 0.5478, 0.1965, 0.6702], ["S", "2a", 0.6419, 0.4903, 0.5588]], "relaxed_in": "r²SCAN+rVV10", "starting_structure": "a measured one from the Crystallography Open Database"}, "values": {"r²SCAN_gap_without_the_coupling_eV": 3.7, "r²SCAN_gap_with_the_coupling_eV": 3.7, "valence_top_at": "Γ", "conduction_bottom_at": "near k = (0.21, 0.5, 0.42)", "valence_spin_splitting_meV": 0, "valence_spin_splitting_coefficient_α_eV_Å": "under 0.05", "conduction_spin_splitting_meV": 1}, "ground_state": {"method": "r²SCAN+rVV10", "program": "dft", "energy_above_hull_meV_per_atom": 213, "magnetic_order": "none"}, "notes_on_the_results": {"notes": ["Without the coupling, neither edge is a threefold level that lies clear of the other bands, so no split-off energy is given.", "Spins at the valence edge: the band's two branches lie within 1 meV of each other. Near Γ they have no splitting that is linear in k, or one with a coefficient under 0.05 eV Å.", "Spins at the conduction edge: the band's two branches lie within 1 meV of each other. The edge is a valley away from the k-points at which time reversal makes them meet, so it has no linear coefficient.", "The remaining notes are on the crystal's structure and ground state.", "Its volume ends 6% smaller than in the measured structure from which it began. The calculation leaves out thermal and zero-point expansion."]}, "run_times": {"this_property": ["r²SCAN single point, 2 runs (60 atoms): 11 s (16 k-points) and 29 s (72 k-points) on 16 vCPUs (AMD EPYC).", "r²SCAN single point with band energies, 2 runs (60 atoms, 16 k-points): 17 s (bands at 21 k-points) and 31 s (bands at 55 k-points) on 16 vCPUs (AMD EPYC).", "r²SCAN+SOC single point with band energies (60 atoms, 16 k-points, with a search for the band edges over many further k-points): 2.1 min on 16 vCPUs (AMD EPYC).", "Together these used 58 vCPU-minutes."]}}